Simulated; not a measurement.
{"series": "Selective deposition: Hf(OtBu)₄ [tetrakis(tert-butoxo)hafnium], with no inhibitor, on two surfaces. The first is bare Cu(111), and the second is each member in turn", "what_changes": "the second surface", "about": "These values are gathered from the members' own records, and the series may have further members that aren't given here. A pair of members is compared in the methods that have both. The methods disagree on it if two put it in opposite orders, each by more than any stated margin, and it's otherwise too close to tell if one is within that margin. Signs are counted likewise. A percentage is null where the mean size is within the margin. Agreement between methods doesn't show that they're right.", "quantities": [{"quantity": "log₁₀ of the precursor's uptake on the first surface over that on the second, at 250 °C", "methods_and_checks": ["Plane-wave PAW DFT, on periodic slabs. Learned potentials quenched any glass and proposed the poses and paths, and r²SCAN+rVV10 refined the lowest, so it gives the structures, bond lengths and charges. The other functionals' energies are single points on those structures, with hybrids only where the slab has a gap. A lower pose or path may exist, and only a few sorts of first reaction were searched. Rates are by transition-state theory, with the precursor at 10 Pa, and some vibrations only estimated. They can't exceed the collisions, so methods that reach that limit agree whatever their barriers. The precursor's uptake is how often an empty site gains it for at least a second. Where the bound molecule stays that long, every collision is assumed to count, less any that a calculated saddle before that state turns back. Otherwise it's the collisions times the chance of its likeliest reaction that leaves its central atom there. It has a range where a product can fall back or carry that atom off, or where the whole molecule, if it ignored its neighbours, would fill most sites but leaves within a second, as the further step that uses that state up takes a second or no time. Where r²SCAN+rVV10 has a by-product leave within that second, its calculated exit is the further step, and gives no range. A method that gives a member such a range has no value for it, so the tallies leave it out, and can overstate the agreement. An H that splits off on a metal is assumed not to return. rev-vdW-DF2 and optB88-vdW are close kin, so their agreement shows little. A star marks what is bound to the surface, and ·H a molecule or ligand that has taken up a hydrogen. This method's transition states missed our check against measurements: r²SCAN+rVV10 put 18 of 19, mostly of small molecules on silicon and metals, lower against the gas than experiments do, and was off by 0.38 eV on average (76% of their mean size, or 3.7 decades in a rate at 250 °C), and rev-vdW-DF2 by 0.30 eV (59%). A second check judged r²SCAN+rVV10's mean errors by pass marks that we fixed beforehand. Its measurements are mostly of small molecules, and its desorptions mostly of weakly bound ones, near 200 K. The 55 free-energy barriers to desorption from metals were 22% off, mostly too high, which passes, but is no better than guessing one value for all (rev-vdW-DF2 was 30% off, mostly too low, and misses). Without Au and Ag r²SCAN+rVV10's error is 32%, which would miss. The 31 on bare oxides and graphite were 18% off, which passes (rev-vdW-DF2 was 29% off, and misses). The 20 prefactors of desorption were 1.5 decades off, mostly too high, which only just passes, but is no better than guessing one value for all. The 16 free-energy barriers to a first reaction on metals were 26% off, mostly too low, which misses (rev-vdW-DF2 was 26% off, mostly too low, and misses). The 14 free-energy barriers to a layer's decomposition on metals were 51% off, mostly too high, which misses, and is no better than guessing one value for all (rev-vdW-DF2 was 50% off, and misses). The worst was four times too high, in a perfect layer that left its fragments no free site, and 3 more layers gave no value. The 10 chances that a precursor reacts at a collision were 4.2 decades off, too high in 8, which misses, and is no better than guessing one value for all (rev-vdW-DF2 was 4.0 decades off, too high in 8, and misses). About half of those references are our estimates from the dose that saturates a face, whereas the calculation is for its best site. The 12 chances that H₂ or CH₄ reacts at a collision with a metal were 1.6 decades off, too high in 12, which passes (rev-vdW-DF2 was 1.0 decades off, too high in 10, and passes). The 43 full layers' densities were 27% off, which misses. On metals the outcome was right for 42 of 43 molecules that react on heating, and 18 of 27 that leave whole, which misses. Another 5 of its slowest cases hadn't ended. No rate was checked for a precursor of Mo, Ru or Hf, on a native oxide, or for any precursor on a layer. Such calculations failed our test of whether they predict a measured selectivity. A kinetic rule, which we fixed beforehand, turned their energies into a call of growth on one surface, on the other, or with no selectivity. It was right for 22 of 50 published cases (44%), where always saying “no selectivity” is right for 25. Of the 25 selective cases it got 6 and had 3 backwards, and it called 9 of the other 25 selective. Where all the functionals agreed it was right for 19 of 38. On 24 further cases it got 11, as does that same guess. This tests the slabs, the energies and that rule together, and says nothing of any one energy's accuracy. The simpler comparisons of rates that are given here weren't tested themselves, and neither they nor the methods' agreement should be read as a forecast of whether or where a film grows. Each surface is one small, ideal patch, which is taken to stay as it is. A rate is that of the most reactive site that was found, however scarce, so a face with few such sites can seem as reactive as one with many. Steps, grain boundaries, dirt, later reactions, the precursor's decomposition in the gas and the growth of nuclei are left out, so a ratio of first steps' rates isn't a film's selectivity."], "members": [{"member": "4H-SiC(0001), with one H on each top Si atom", "note": "By r²SCAN+rVV10, on Cu(111) the precursor is taken up by reacting (Hf(OtBu)₄ → Hf(OtBu)₃* + OtBu*), at about 10^3 s⁻¹. On H-terminated SiC the precursor is taken up by reacting (Si–H* + Hf(OtBu)₄ → Si–Hf(OtBu)₃* + tBuOH), at under 10^-10 s⁻¹. On H-terminated SiC the top is no saddle, so the rate is rough. Its calculated uptake is at least tenfold faster on Cu(111) by all 3 methods. Its reaction on Cu(111) has these doubts. On its path the molecule comes near its periodic image, so the values include that contact. Its reaction energy is that of a lower form of the product, to which no way was calculated. Its reaction on H-terminated SiC has these doubts. Its top is no saddle, but a structure on the way that stands in for one, so it's rough.", "r²SCAN+rVV10": 25.4}, {"member": "AlN(0001), with NH₂ on three in four of the top Al atoms and NH₃ on the rest", "note": "By r²SCAN+rVV10, on Cu(111) the precursor is taken up by reacting (Hf(OtBu)₄ → Hf(OtBu)₃* + OtBu*), at about 10^3 s⁻¹. On AlN the precursor is taken up by reacting (N–H* + Hf(OtBu)₄ → N–Hf(OtBu)₃* + tBuOH), at about 10^-7 s⁻¹. Its calculated uptake is at least tenfold faster on Cu(111) by all 3 methods. Its reaction on Cu(111) has these doubts. On its path the molecule comes near its periodic image, so the values include that contact. Its reaction energy is that of a lower form of the product, to which no way was calculated. Its binding on AlN has these doubts. The bound molecule comes within 2.6 Å of its periodic image, so its energy includes that contact. Its reaction on AlN has these doubts. On its path the molecule comes near its periodic image, so the values include that contact.", "r²SCAN+rVV10": 10.3}, {"member": "amorphous Al₂O₃ with 7.2 F per nm²", "note": "By r²SCAN+rVV10, on Cu(111) the precursor is taken up by reacting (Hf(OtBu)₄ → Hf(OtBu)₃* + OtBu*), at about 10^3 s⁻¹. On fluorinated Al₂O₃ the precursor binds by 2.8 eV and stays, and is assumed to be taken up at every collision, which is an upper limit, as any barrier on its way in is left out. On fluorinated Al₂O₃ the face has to rearrange to reach its bound state. Its calculated uptake is at least tenfold faster on fluorinated Al₂O₃ by all 3 methods. It's over 1 s⁻¹ on both by r²SCAN+rVV10 and optB88-vdW. Its reaction on Cu(111) has these doubts. On its path the molecule comes near its periodic image, so the values include that contact. Its reaction energy is that of a lower form of the product, to which no way was calculated. Its binding on fluorinated Al₂O₃ has these doubts. The face has rearranged under the bound molecule, in that 1 of its Al–O and 2 of its Al–F bonds parted. The binding includes that, and no barrier to it was searched for.", "r²SCAN+rVV10": -1.0}, {"member": "amorphous Al₂O₃ with 7.2 OH per nm²", "note": "By r²SCAN+rVV10, on Cu(111) the precursor is taken up by reacting (Hf(OtBu)₄ → Hf(OtBu)₃* + OtBu*), at about 10^3 s⁻¹. On Al₂O₃ the precursor is taken up by reacting (O–H* + Hf(OtBu)₄ → O–Hf(OtBu)₃* + tBuOH), at very roughly 10^4 s⁻¹. On Al₂O₃ the top is approximate, so the rate is rough. Its calculated uptake is at least tenfold faster on Al₂O₃ by all 3 methods. It's over 1 s⁻¹ on both by r²SCAN+rVV10 and optB88-vdW. Its reaction on Cu(111) has these doubts. On its path the molecule comes near its periodic image, so the values include that contact. Its reaction energy is that of a lower form of the product, to which no way was calculated. Its binding on Al₂O₃ has these doubts. One of the face's protons moved to, or well towards, another atom under the bound molecule. The binding includes that, and no barrier to it was searched for. Its reaction on Al₂O₃ has these doubts. Its top is the highest structure on the lowest way through all that DFT's search calculated, and may be no true saddle.", "r²SCAN+rVV10": -1.0}, {"member": "amorphous HfO₂ with 6.7 OH per nm²", "note": "By r²SCAN+rVV10, on Cu(111) the precursor is taken up by reacting (Hf(OtBu)₄ → Hf(OtBu)₃* + OtBu*), at about 10^3 s⁻¹. On HfO₂ the precursor is taken up by reacting (O–H* + Hf(OtBu)₄ → O–Hf(OtBu)₃* + tBuOH), at about 10^4 s⁻¹. Its calculated uptake is at least tenfold faster on HfO₂ by all 3 methods. It's over 1 s⁻¹ on both by r²SCAN+rVV10 and optB88-vdW. Its reaction on Cu(111) has these doubts. On its path the molecule comes near its periodic image, so the values include that contact. Its reaction energy is that of a lower form of the product, to which no way was calculated. Its reaction on HfO₂ has these doubts. A neighbouring proton served, and at the path's end its group hasn't got the reacting group's own in return.", "r²SCAN+rVV10": -1.0}, {"member": "amorphous InGaZnO₄ with 6.9 OH per nm²", "note": "By r²SCAN+rVV10, on Cu(111) the precursor is taken up by reacting (Hf(OtBu)₄ → Hf(OtBu)₃* + OtBu*), at about 10^3 s⁻¹. On InGaZnO₄ the precursor binds by 2.8 eV and stays, and is assumed to be taken up at every collision, which is an upper limit, as any barrier on its way in is left out. On InGaZnO₄ its bound state already has a bond far longer than in the gas, and so is partly reacted. On InGaZnO₄ the face has to rearrange to reach its bound state. Its calculated uptake is at least tenfold faster on InGaZnO₄ by all 3 methods. It's over 1 s⁻¹ on both by r²SCAN+rVV10 and optB88-vdW. Its reaction on Cu(111) has these doubts. On its path the molecule comes near its periodic image, so the values include that contact. Its reaction energy is that of a lower form of the product, to which no way was calculated. Its binding on InGaZnO₄ has these doubts. The face has rearranged under the bound molecule, in that 1 of its Ga–O bonds parted. The binding includes that, and no barrier to it was searched for. The bound molecule has a bond far longer than in the gas (Hf–O, by 20%), so it's only loosely called whole.", "r²SCAN+rVV10": -1.0}, {"member": "amorphous Si₂N₂O with 1.7 NH₂, 3.4 OH and 3.4 NH per nm²", "note": "By r²SCAN+rVV10, on Cu(111) the precursor is taken up by reacting (Hf(OtBu)₄ → Hf(OtBu)₃* + OtBu*), at about 10^3 s⁻¹. On Si₂N₂O the precursor is taken up by reacting (O–H* + Hf(OtBu)₄ → O–Hf(OtBu)₃* + tBuOH), at about 10^3 s⁻¹. Its calculated uptake is within tenfold on the two by r²SCAN+rVV10, but at least tenfold faster on Si₂N₂O by rev-vdW-DF2 and optB88-vdW. It's over 1 s⁻¹ on both by r²SCAN+rVV10 and optB88-vdW. Its reaction on Cu(111) has these doubts. On its path the molecule comes near its periodic image, so the values include that contact. Its reaction energy is that of a lower form of the product, to which no way was calculated. Its binding on Si₂N₂O has these doubts. The bound molecule comes within 2.1 Å of its periodic image, so its energy includes that contact. The search for poses also met a reacted state at about -1.5 eV in r²SCAN+rVV10, below the bound molecule and every product on the surface that is given. No path to it is given, so the molecule may be held more firmly than these values and rates suggest. Its reaction on Si₂N₂O has these doubts. On its path the molecule comes near its periodic image, so the values include that contact.", "r²SCAN+rVV10": -0.3}, {"member": "amorphous Si₃N₄ with 4.3 F and 4.3 NH per nm²", "note": "By r²SCAN+rVV10, on Cu(111) the precursor is taken up by reacting (Hf(OtBu)₄ → Hf(OtBu)₃* + OtBu*), at about 10^3 s⁻¹. On fluorinated Si₃N₄ the precursor is taken up by reacting (N–H* + Hf(OtBu)₄ → N–Hf(OtBu)₃* + tBuOH), at about 10^0 s⁻¹. Its calculated uptake is at least tenfold faster on Cu(111) by r²SCAN+rVV10, but left undecided between the two by rev-vdW-DF2 and optB88-vdW. It's over 1 s⁻¹ on both by r²SCAN+rVV10 and optB88-vdW. Its reaction on Cu(111) has these doubts. On its path the molecule comes near its periodic image, so the values include that contact. Its reaction energy is that of a lower form of the product, to which no way was calculated. Its binding on fluorinated Si₃N₄ has these doubts. The bound molecule comes within 2.3 Å of its periodic image, so its energy includes that contact. Its reaction on fluorinated Si₃N₄ has these doubts. On its path the molecule comes near its periodic image, so the values include that contact.", "r²SCAN+rVV10": 2.9}, {"member": "amorphous Si₃N₄ with 4.3 NH₂ and 4.3 NH per nm²", "note": "By r²SCAN+rVV10, on Cu(111) the precursor is taken up by reacting (Hf(OtBu)₄ → Hf(OtBu)₃* + OtBu*), at about 10^3 s⁻¹. On Si₃N₄ the precursor is taken up by reacting (N–H* + Hf(OtBu)₄ → N–Hf(OtBu)₃* + tBuOH), at about 10^3 s⁻¹. Its calculated uptake is within tenfold on the two by r²SCAN+rVV10, but left undecided between the two by rev-vdW-DF2 and optB88-vdW. It's over 1 s⁻¹ on both by r²SCAN+rVV10 and optB88-vdW. Its reaction on Cu(111) has these doubts. On its path the molecule comes near its periodic image, so the values include that contact. Its reaction energy is that of a lower form of the product, to which no way was calculated.", "r²SCAN+rVV10": 0.4}, {"member": "amorphous Ta₂O₅ with 4.7 OH per nm²", "note": "By r²SCAN+rVV10, on Cu(111) the precursor is taken up by reacting (Hf(OtBu)₄ → Hf(OtBu)₃* + OtBu*), at about 10^3 s⁻¹. On Ta₂O₅ the precursor binds by 2.4 eV and stays, and is assumed to be taken up at every collision, which is an upper limit, as any barrier on its way in is left out. Its calculated uptake is at least tenfold faster on Ta₂O₅ by all 3 methods. It's over 1 s⁻¹ on both by r²SCAN+rVV10 and optB88-vdW. Its reaction on Cu(111) has these doubts. On its path the molecule comes near its periodic image, so the values include that contact. Its reaction energy is that of a lower form of the product, to which no way was calculated. Its binding on Ta₂O₅ has these doubts. The bound molecule comes within 2.8 Å of its periodic image, so its energy includes that contact.", "r²SCAN+rVV10": -1.0}, {"member": "amorphous TiO₂ with 4.1 OH per nm²", "note": "By r²SCAN+rVV10, on Cu(111) the precursor is taken up by reacting (Hf(OtBu)₄ → Hf(OtBu)₃* + OtBu*), at about 10^3 s⁻¹. On TiO₂ the precursor binds by 2.5 eV and stays, and is assumed to be taken up at every collision, which is an upper limit, as any barrier on its way in is left out. Its calculated uptake is at least tenfold faster on TiO₂ by all 3 methods. It's over 1 s⁻¹ on both by r²SCAN+rVV10 and optB88-vdW. Its reaction on Cu(111) has these doubts. On its path the molecule comes near its periodic image, so the values include that contact. Its reaction energy is that of a lower form of the product, to which no way was calculated. Its binding on TiO₂ has these doubts. The bound molecule comes within 2.7 Å of its periodic image, so its energy includes that contact.", "r²SCAN+rVV10": -1.0}, {"member": "bare amorphous Al₂O₃", "note": "By r²SCAN+rVV10, on Cu(111) the precursor is taken up by reacting (Hf(OtBu)₄ → Hf(OtBu)₃* + OtBu*), at about 10^3 s⁻¹. On bare Al₂O₃ the precursor binds by 3.9 eV and stays, and is assumed to be taken up at every collision, which is an upper limit, as any barrier on its way in is left out. Its calculated uptake is at least tenfold faster on bare Al₂O₃ by all 3 methods. It's over 1 s⁻¹ on both by r²SCAN+rVV10 and optB88-vdW. Its reaction on Cu(111) has these doubts. On its path the molecule comes near its periodic image, so the values include that contact. Its reaction energy is that of a lower form of the product, to which no way was calculated. Its binding on bare Al₂O₃ has these doubts. The bound molecule comes within 2.2 Å of its periodic image, so its energy includes that contact.", "r²SCAN+rVV10": -1.0}, {"member": "bare amorphous HfO₂", "note": "By r²SCAN+rVV10, on Cu(111) the precursor is taken up by reacting (Hf(OtBu)₄ → Hf(OtBu)₃* + OtBu*), at about 10^3 s⁻¹. On bare HfO₂ the precursor binds by 3.7 eV and stays, and is assumed to be taken up at every collision, which is an upper limit, as any barrier on its way in is left out. Its calculated uptake is at least tenfold faster on bare HfO₂ by all 3 methods. It's over 1 s⁻¹ on both by r²SCAN+rVV10 and optB88-vdW. Its reaction on Cu(111) has these doubts. On its path the molecule comes near its periodic image, so the values include that contact. Its reaction energy is that of a lower form of the product, to which no way was calculated. Its binding on bare HfO₂ has these doubts. The bound molecule comes within 2.3 Å of its periodic image, so its energy includes that contact.", "r²SCAN+rVV10": -1.0}, {"member": "chlorinated monoclinic HfO₂(-111), with 2.3 terminal Cl and 6.9 bridging Cl per nm²", "note": "By r²SCAN+rVV10, on Cu(111) the precursor is taken up by reacting (Hf(OtBu)₄ → Hf(OtBu)₃* + OtBu*), at about 10^3 s⁻¹. On chlorinated HfO₂ the precursor soon desorbs, and has no reaction, as far as our few DFT runs show, that leaves its central atom there. Its reaction on Cu(111) has these doubts. On its path the molecule comes near its periodic image, so the values include that contact. Its reaction energy is that of a lower form of the product, to which no way was calculated."}, {"member": "hydroxylated monoclinic ZrO₂(-111), with 4.5 bridging OH per nm²", "note": "By r²SCAN+rVV10, on Cu(111) the precursor is taken up by reacting (Hf(OtBu)₄ → Hf(OtBu)₃* + OtBu*), at about 10^3 s⁻¹. On ZrO₂ the precursor is taken up by reacting (O–H* + Hf(OtBu)₄ → O–Hf(OtBu)₃* + tBuOH), at about 10^4 s⁻¹. Its calculated uptake is at least tenfold faster on ZrO₂ by all 3 methods. It's over 1 s⁻¹ on both by r²SCAN+rVV10 and optB88-vdW. Its reaction on Cu(111) has these doubts. On its path the molecule comes near its periodic image, so the values include that contact. Its reaction energy is that of a lower form of the product, to which no way was calculated. Its binding on ZrO₂ has these doubts. The face has rearranged under the bound molecule, in that 1 of its Zr–O bonds parted. The binding includes that, and no barrier to it was searched for.", "r²SCAN+rVV10": -1.0}, {"member": "β-Si₃N₄(0001) with 6.0 OH and 6.0 NH per nm²", "note": "By r²SCAN+rVV10, on Cu(111) the precursor is taken up by reacting (Hf(OtBu)₄ → Hf(OtBu)₃* + OtBu*), at about 10^3 s⁻¹. On hydroxylated Si₃N₄ the precursor is taken up by reacting (O–H* + Hf(OtBu)₄ → O–Hf(OtBu)₃* + tBuOH), at about 10^0 s⁻¹. Its calculated uptake is at least tenfold faster on Cu(111) by r²SCAN+rVV10, but left undecided between the two by rev-vdW-DF2 and optB88-vdW. It's over 1 s⁻¹ on both by r²SCAN+rVV10 and optB88-vdW. Its reaction on Cu(111) has these doubts. On its path the molecule comes near its periodic image, so the values include that contact. Its reaction energy is that of a lower form of the product, to which no way was calculated.", "r²SCAN+rVV10": 2.7}]}, {"quantity": "the precursor's binding energy on the first clean surface less that on the second, in eV, which is negative where the first binds it more strongly", "methods_and_checks": ["Plane-wave PAW DFT, on periodic slabs. Learned potentials quenched any glass and proposed the poses and paths, and r²SCAN+rVV10 refined the lowest, so it gives the structures, bond lengths and charges. The other functionals' energies are single points on those structures, with hybrids only where the slab has a gap. A lower pose or path may exist, and only a few sorts of first reaction were searched. This method's transition states missed our check against measurements: r²SCAN+rVV10 put 18 of 19, mostly of small molecules on silicon and metals, lower against the gas than experiments do, and was off by 0.38 eV on average (76% of their mean size, or 3.7 decades in a rate at 250 °C), and rev-vdW-DF2 by 0.30 eV (59%). A second check judged r²SCAN+rVV10's mean errors by pass marks that we fixed beforehand. Its measurements are mostly of small molecules, and its desorptions mostly of weakly bound ones, near 200 K. The 55 free-energy barriers to desorption from metals were 22% off, mostly too high, which passes, but is no better than guessing one value for all (rev-vdW-DF2 was 30% off, mostly too low, and misses). Without Au and Ag r²SCAN+rVV10's error is 32%, which would miss. The 31 on bare oxides and graphite were 18% off, which passes (rev-vdW-DF2 was 29% off, and misses). The 20 prefactors of desorption were 1.5 decades off, mostly too high, which only just passes, but is no better than guessing one value for all. The 16 free-energy barriers to a first reaction on metals were 26% off, mostly too low, which misses (rev-vdW-DF2 was 26% off, mostly too low, and misses). The 14 free-energy barriers to a layer's decomposition on metals were 51% off, mostly too high, which misses, and is no better than guessing one value for all (rev-vdW-DF2 was 50% off, and misses). The worst was four times too high, in a perfect layer that left its fragments no free site, and 3 more layers gave no value. The 10 chances that a precursor reacts at a collision were 4.2 decades off, too high in 8, which misses, and is no better than guessing one value for all (rev-vdW-DF2 was 4.0 decades off, too high in 8, and misses). About half of those references are our estimates from the dose that saturates a face, whereas the calculation is for its best site. The 12 chances that H₂ or CH₄ reacts at a collision with a metal were 1.6 decades off, too high in 12, which passes (rev-vdW-DF2 was 1.0 decades off, too high in 10, and passes). The 43 full layers' densities were 27% off, which misses. On metals the outcome was right for 42 of 43 molecules that react on heating, and 18 of 27 that leave whole, which misses. Another 5 of its slowest cases hadn't ended. No rate was checked for a precursor of Mo, Ru or Hf, on a native oxide, or for any precursor on a layer. These are calculated steps on ideal slabs, and no forecast of whether or where a film grows, even where the methods agree. A rule that we built on such steps called 22 of 50 published cases of selective deposition rightly (44%), where always saying “no selectivity” gets 25."], "members": [{"member": "4H-SiC(0001), with one H on each top Si atom", "r²SCAN+rVV10": -0.93, "rev-vdW-DF2": -0.21, "optB88-vdW": -0.31}, {"member": "AlN(0001), with NH₂ on three in four of the top Al atoms and NH₃ on the rest", "note": "Its binding on AlN has these doubts. The bound molecule comes within 2.6 Å of its periodic image, so its energy includes that contact.", "r²SCAN+rVV10": -0.49, "rev-vdW-DF2": 0.12, "optB88-vdW": 0.2}, {"member": "amorphous Al₂O₃ with 7.2 F per nm²", "note": "Its binding on fluorinated Al₂O₃ has these doubts. The face has rearranged under the bound molecule, in that 1 of its Al–O and 2 of its Al–F bonds parted. The binding includes that, and no barrier to it was searched for.", "r²SCAN+rVV10": 1.18, "rev-vdW-DF2": 1.4, "optB88-vdW": 1.55}, {"member": "amorphous Al₂O₃ with 7.2 OH per nm²", "note": "Its binding on Al₂O₃ has these doubts. One of the face's protons moved to, or well towards, another atom under the bound molecule. The binding includes that, and no barrier to it was searched for.", "r²SCAN+rVV10": 0.63, "rev-vdW-DF2": 0.88, "optB88-vdW": 1.03}, {"member": "amorphous HfO₂ with 6.7 OH per nm²", "r²SCAN+rVV10": 0.89, "rev-vdW-DF2": 0.98, "optB88-vdW": 1.16}, {"member": "amorphous InGaZnO₄ with 6.9 OH per nm²", "note": "Its binding on InGaZnO₄ has these doubts. The face has rearranged under the bound molecule, in that 1 of its Ga–O bonds parted. The binding includes that, and no barrier to it was searched for. The bound molecule has a bond far longer than in the gas (Hf–O, by 20%), so it's only loosely called whole.", "r²SCAN+rVV10": 1.15, "rev-vdW-DF2": 1.41, "optB88-vdW": 1.59}, {"member": "amorphous Si₂N₂O with 1.7 NH₂, 3.4 OH and 3.4 NH per nm²", "note": "Its binding on Si₂N₂O has these doubts. The bound molecule comes within 2.1 Å of its periodic image, so its energy includes that contact. The search for poses also met a reacted state at about -1.5 eV in r²SCAN+rVV10, below the bound molecule and every product on the surface that is given. No path to it is given, so the molecule may be held more firmly than these values and rates suggest.", "r²SCAN+rVV10": -0.29, "rev-vdW-DF2": 0.17, "optB88-vdW": 0.33}, {"member": "amorphous Si₃N₄ with 4.3 F and 4.3 NH per nm²", "note": "Its binding on fluorinated Si₃N₄ has these doubts. The bound molecule comes within 2.3 Å of its periodic image, so its energy includes that contact.", "r²SCAN+rVV10": -0.36, "rev-vdW-DF2": 0.22, "optB88-vdW": 0.32}, {"member": "amorphous Si₃N₄ with 4.3 NH₂ and 4.3 NH per nm²", "r²SCAN+rVV10": -0.12, "rev-vdW-DF2": 0.26, "optB88-vdW": 0.36}, {"member": "amorphous Ta₂O₅ with 4.7 OH per nm²", "note": "Its binding on Ta₂O₅ has these doubts. The bound molecule comes within 2.8 Å of its periodic image, so its energy includes that contact.", "r²SCAN+rVV10": 0.8, "rev-vdW-DF2": 1.15, "optB88-vdW": 1.39}, {"member": "amorphous TiO₂ with 4.1 OH per nm²", "note": "Its binding on TiO₂ has these doubts. The bound molecule comes within 2.7 Å of its periodic image, so its energy includes that contact.", "r²SCAN+rVV10": 0.85, "rev-vdW-DF2": 1.14, "optB88-vdW": 1.38}, {"member": "bare amorphous Al₂O₃", "note": "Its binding on bare Al₂O₃ has these doubts. The bound molecule comes within 2.2 Å of its periodic image, so its energy includes that contact.", "r²SCAN+rVV10": 2.26, "rev-vdW-DF2": 2.49, "optB88-vdW": 2.71}, {"member": "bare amorphous HfO₂", "note": "Its binding on bare HfO₂ has these doubts. The bound molecule comes within 2.3 Å of its periodic image, so its energy includes that contact.", "r²SCAN+rVV10": 2.11, "rev-vdW-DF2": 2.11, "optB88-vdW": 2.38}, {"member": "chlorinated monoclinic HfO₂(-111), with 2.3 terminal Cl and 6.9 bridging Cl per nm²", "r²SCAN+rVV10": -0.65, "rev-vdW-DF2": 0.0, "optB88-vdW": 0.0}, {"member": "hydroxylated monoclinic ZrO₂(-111), with 4.5 bridging OH per nm²", "note": "Its binding on ZrO₂ has these doubts. The face has rearranged under the bound molecule, in that 1 of its Zr–O bonds parted. The binding includes that, and no barrier to it was searched for.", "r²SCAN+rVV10": 1.01, "rev-vdW-DF2": 1.11, "optB88-vdW": 1.36}, {"member": "β-Si₃N₄(0001) with 6.0 OH and 6.0 NH per nm²", "r²SCAN+rVV10": -0.54, "rev-vdW-DF2": -0.03, "optB88-vdW": 0.06}]}]}